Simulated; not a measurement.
{"formula": "Ca6Sb3O2", "space_group": "I4/mmm", "property": "orbital make-up of the electronic states", "method": {"name": "r²SCAN+rVV10, with Löwdin's projections of the states", "program": "our DFT code", "known_error": "In our tests on 61 crystals, our DFT code and VASP agreed within 0.05 eV on a centre and 1 point on a share nine times in ten, but another choice of orbitals often changes a share by 10 to 60% of itself, and typically moves a centre by 0.1 eV, or by 0.3 for an early metal's d and 0.7 for a metal's p."}, "notes": ["Our DFT code projects the states on free atoms' orbitals, made orthogonal by Löwdin's method, and our own script averages over energy, so counts and shares are approximate.", "A shell's centre is the mean energy of the middle 80% of its filled states, over all its element's atoms, and its marks are the means around their 10% and 90% points. Its count includes its share of the bonds, so a formally empty shell has one too.", "What a shell has below the lowest energy that is counted, as in the 2s bands of N, O and F, is left out, so its count can be short.", "Energies are from the Fermi level, and states are counted down to −12 eV, or −17 for Sb 5s. A shell may have gaps between its marks, so its centre is a mean and needn't be a level. Weight in a distant band can pull a mark far out, and the centre too.", "Densities of states are of both spins, and are converged to about 5%, except beside narrow peaks and in dips. Those at the Fermi level are averaged over about 0.1 eV, so beside a steep edge they take in its tail.", "The rest of the states lies in shells that aren't named, such as most elements' outer s, or in no orbital, as between the atoms. Most metals' empty p shells aren't projected on, so their neighbours' counts and shares take in part of that weight.", "The empty d shell of Ca is projected on for the shares, and not for the counts.", "The d shell of Ca is wide enough to take in part of the neighbours' states, so its weight at the Fermi level can be too high.", "These states are calculated without spin–orbit coupling, which would split Sb 5p."], "structure": {"cell": {"a": 4.676, "c": 25.072}, "sites": [["Ca", "4e", 0, 0, 0.3073], ["Ca", "8g", 0, 0.5, 0.0858], ["Sb", "2a", 0, 0, 0], ["Sb", "4e", 0, 0, 0.1789], ["O", "4e", 0, 0, 0.398]], "relaxed_in": "r²SCAN+rVV10", "starting_structure": "a calculated one from the Alexandria database"}, "values": {"filled_shells": {"Sb 5s": {"electrons_per_atom": 1.8, "centre_eV": -8.01, "lower_mark_eV": -8.3, "upper_mark_eV": -7.4}, "Sb 5p": {"electrons_per_atom": 4.8, "centre_eV": -0.97, "lower_mark_eV": -2.2, "upper_mark_eV": -0.3}, "O 2p": {"electrons_per_atom": 5.4, "centre_eV": -2.88, "lower_mark_eV": -3.4, "upper_mark_eV": -2.0}}, "states_at_the_fermi_level_per_eV_per_atom": 0.43, "mean_states_per_eV_per_atom_in_ranges_from_the_fermi_level": {"−1.5 to 0 eV": 0.76, "−0.3 to 0 eV": 0.6, "0 to 0.3 eV": 0.25, "0 to 1.5 eV": 0.061}, "shares_at_the_fermi_level_percent": {"Sb 5p": 76, "Ca 3d": 18, "O 2p": 3, "the rest": 2}, "states_at_the_fermi_level_per_eV_per_atom_of_its_element": {"Ca 3d": 0.14, "Sb 5s": 0.003, "Sb 5p": 1.19, "O 2p": 0.072}}, "ground_state": {"method": "r²SCAN+rVV10", "program": "our DFT code", "energy_above_hull_meV_per_atom": 85, "magnetic_order": "none"}, "notes_on_the_results": {"notes": ["Within 1.5 eV of the Fermi level the density of states, per eV and atom and averaged over about 0.1 eV, is highest (1.20) at −0.40 eV. It stays above half of that from −0.97 to −0.18 eV. Within 1.5 eV of the Fermi level it is lowest (0.000) at +1.30 eV."]}, "run_times": {"this_property": ["Our DFT code, r²SCAN+rVV10 single point with density of states, 2 runs (11 atoms, 8×8×8 k-mesh, 14×14×14 k-mesh for the density of states): 37 to 46 s each on 16 vCPUs.", "Of these, the runs added for the analysis of the shells (methods run: r²SCAN+rVV10) used 12 vCPU-minutes.", "Of these, the runs added for the analysis of the Fermi level (methods run: r²SCAN+rVV10) used 9.9 vCPU-minutes.", "A calculation may also rest on runs that weren't added for it."]}}